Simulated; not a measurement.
{"formula": "CaScZn2", "space_group": "P4/mmm", "property": "electric field gradients and quadrupole couplings", "method": {"name": "r²SCAN", "program": "dft", "known_error": "In our tests on 74 crystals, 83 quadrupole couplings of various elements lay typically 10% from the measured ones, and within 25% four times in five, though small ones can be far off."}, "notes": ["The gradients are for atoms at rest. Vzz is the tensor's principal value of largest size. A coupling is the size of eQVzz/h, for the isotope's tabulated quadrupole moment Q (Stone, IAEA, INDC(NDS)-0833, 2021)."], "caution": "Some of these results are doubtful; see the notes after them.", "values": {"sites": {"Ca": {"Vzz_1e21_V_per_m2": -1.67, "asymmetry": 0.0, "isotope": "43Ca", "quadrupole_coupling_size_MHz": 1.64, "highest_NQR_line_MHz": 0.352}, "Sc": {"Vzz_1e21_V_per_m2": 2.34, "asymmetry": 0.0, "Vzz_axis": "along c", "isotope": "45Sc", "quadrupole_coupling_size_MHz": 12.4, "highest_NQR_line_MHz": 2.66}, "Zn": {"Vzz_1e21_V_per_m2": -0.54, "asymmetry": 0.0, "isotope": "67Zn", "quadrupole_coupling_size_MHz": 1.61, "highest_NQR_line_MHz": 0.482}}}, "structure": {"cell": {"a": 3.481, "c": 6.972}, "sites": [["Ca", "1a", 0, 0, 0], ["Sc", "1b", 0, 0, 0.5], ["Zn", "2h", 0.5, 0.5, 0.2911]], "relaxed_in": "r²SCAN", "starting_structure": "a calculated one from the Alexandria database"}, "ground_state": {"method": "r²SCAN", "program": "dft", "energy_above_hull_meV_per_atom": 12, "magnetic_order": "none"}, "notes_on_the_results": {"notes": ["At Ca and Zn, a coarser mesh of k-points may change the gradient by up to a quarter, or by 0.04 × 10²¹ V/m² where it is small."]}, "run_times": {"this_property": ["r²SCAN single point with electric field gradients (4 atoms, 11,638 k-points): 12 s on 16 vCPUs (AMD EPYC).", "r²SCAN single point with electric field gradients (4 atoms, 4,624 k-points): 21 s on 4 vCPUs (AMD EPYC).", "Together these used 4.6 vCPU-minutes."]}}